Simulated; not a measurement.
{"formula": "La3SnO6", "space_group": "Cmc2_1", "property": "Mössbauer parameters", "of": {"nucleus": "119Sn"}, "method": {"name": "r²SCAN", "program": "dft", "known_error": "In our tests its isomer shifts missed 27 measured ones by 0.12 mm/s on average, and its splittings were typically a quarter off, and too large for tin(II)."}, "notes": ["The parameters are for atoms at rest. Velocities are for the γ ray of 23.87 keV. The splitting has the sign of eQVzz, for the excited level's tabulated quadrupole moment Q of −132 mb (Stone, IAEA, INDC(NDS)-0833, 2021).", "The isomer shift is against CaSnO₃ or SnO₂, from the density at the nucleus by a straight line that is fitted to the measured shifts of 27 sites. How well it ranks similar crystals hasn't been tested.", "Spin–orbit coupling is left out, which can move the gradients at and beside Sn. In our tests it moved some heavy elements' by next to nothing, and Bi's in Bi₂Se₃ by over half.", "Where the asymmetry is near 1, the signs and Vzz's axis say little."], "caution": "The crystal's structure or ground state is in some doubt; see the notes after the results.", "structure": {"cell": {"a": 9.49, "b": 11.815, "c": 5.884}, "sites": [["La", "4a", 0, 0.1029, 0], ["La", "8b", 0.1983, 0.3914, 0.0483], ["Sn", "4a", 0, 0.335, 0.5611], ["O", "4a", 0, 0.273, 0.2232], ["O", "4a", 0, 0.4793, 0.7962], ["O", "8b", 0.1515, 0.2461, 0.7365], ["O", "8b", 0.1596, 0.0117, 0.2748]], "relaxed_in": "r²SCAN", "starting_structure": "a calculated one from the Alexandria database"}, "values": {"sites": {"Sn": {"isomer_shift_mm_per_s": 1.83, "quadrupole_splitting_mm_per_s": 0.74, "Vzz_1e21_V_per_m2": -7.78, "asymmetry": 0.95, "Vzz_axis": "at 45° to its shortest bond (to O)"}}}, "ground_state": {"method": "r²SCAN", "program": "dft", "energy_above_hull_meV_per_atom": 118, "magnetic_order": "none"}, "notes_on_the_results": {"notes": ["By Löwdin's projections, Sn's valence shell holds 1.23 s and 1.53 p electrons, of which the p orbital along the axis of Vzz holds 0.56 electrons, and the two across it 0.48 each on average. These counts move charge from anions to cations, so they compare only between sites with like neighbours, and to about 0.03 electron. In our tests an imbalance of under 0.2 electron followed the gradient poorly. In a few test crystals an s electron was worth about +3.6 mm/s of shift, and a p electron −0.4.", "The remaining notes are on the crystal's structure and ground state.", "The ground state's bands, in r²SCAN, touch or overlap only slightly, and that functional can close a real gap."]}, "run_times": {"this_property": ["r²SCAN single point with electric field gradients, 2 runs (20 atoms): 39 s (288 k-points) and 57 s (588 k-points) on 16 vCPUs (AMD EPYC).", "r²SCAN single point (20 atoms, 288 k-points): 45 s on 16 vCPUs (AMD EPYC).", "Together these used 38 vCPU-minutes."]}}